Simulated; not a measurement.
{"formula": "NaMn2GaSe4", "space_group": "Pmn2_1", "property": "orbital make-up of the electronic states", "method": {"name": "r²SCAN+rVV10, with Löwdin's projections of the states", "program": "our DFT code", "known_error": "In our tests on 61 crystals, our DFT code and VASP agreed within 0.05 eV on a centre and 1 point on a share nine times in ten, but another choice of orbitals often changes a share by 10 to 60% of itself, and typically moves a centre by 0.1 eV, or by 0.3 for an early metal's d and 0.7 for a metal's p."}, "notes": ["Our DFT code projects the states on free atoms' orbitals, made orthogonal by Löwdin's method, and our own script averages over energy, so counts and shares are approximate.", "A shell's centre is the mean energy of the middle 80% of its filled states, over all its element's atoms, and its marks are the means around their 10% and 90% points. Its count includes its share of the bonds, so a formally empty shell has one too.", "Energies are from the valence-band top, and states are counted down to −12 eV, or −17 for Ga 4s, Ga 4p and Se 4p. A shell may have gaps between its marks, so its centre is a mean and needn't be a level. Weight in a distant band can pull a mark far out, and the centre too.", "The shares of the highest filled and the lowest empty state are means over any states that are degenerate with them. Those within 0.3 eV can differ, since a flatter band nearby can outweigh that state.", "The rest of the states lies in shells that aren't named, such as most elements' outer s, or in no orbital, as between the atoms. Most metals' empty p shells aren't projected on, so their neighbours' counts and shares take in part of that weight.", "These states are calculated without spin–orbit coupling, which would split Se 4p.", "The remaining notes are on the crystal's structure and ground state.", "Without a U, the gap in r²SCAN+rVV10 of a compound with moments on an open d shell can be several times too narrow.", "r²SCAN+rVV10 can choose the wrong magnetic order, or give one to a crystal that really has none."], "structure": {"cell": {"a": 8.693, "b": 7.011, "c": 6.733}, "sites": [["Na", "2a", 0, 0.1631, 0], ["Mn", "4b", 0.2466, 0.329, 0.4926], ["Ga", "2a", 0, 0.8178, 0.4896], ["Se", "2a", 0, 0.1516, 0.5781], ["Se", "2a", 0, 0.7827, 0.1335], ["Se", "4b", 0.2251, 0.6659, 0.6199]], "relaxed_in": "r²SCAN+rVV10", "starting_structure": "a calculated one from the Alexandria database"}, "values": {"filled_shells": {"Mn 3d": {"electrons_per_atom": 5.3, "centre_eV": -2.27, "lower_mark_eV": -3.4, "upper_mark_eV": -0.5}, "Ga 4s": {"electrons_per_atom": 1.0, "centre_eV": -7.19, "lower_mark_eV": -12.9, "upper_mark_eV": -4.7}, "Ga 4p": {"electrons_per_atom": 1.7, "centre_eV": null, "lower_mark_eV": null, "upper_mark_eV": -1.5}, "Se 4p": {"electrons_per_atom": 4.9, "centre_eV": -2.05, "lower_mark_eV": -4.2, "upper_mark_eV": -0.4}}, "shares_within_0.3_eV_of_the_valence_band_top_percent": {"Se 4p": 68, "Mn 3d": 28, "Ga 4p": 1, "the rest": 3}, "shares_within_0.3_eV_of_the_conduction_band_bottom_percent": {"Mn 3d": 54, "Ga 4s": 15, "Se 4p": 15, "Ga 4p": 2, "the rest": 15}, "shares_of_the_highest_filled_state_percent": {"Se 4p": 72, "Mn 3d": 24, "Ga 4p": 1, "the rest": 3}, "shares_of_the_lowest_empty_state_percent": {"Mn 3d": 47, "Se 4p": 17, "Ga 4s": 16, "Ga 4p": 5, "the rest": 15}}, "ground_state": {"method": "r²SCAN+rVV10", "program": "our DFT code", "energy_above_hull_meV_per_atom": 34, "magnetic_order": "antiferromagnetic"}, "notes_on_the_results": {"notes": ["Part of Ga 4p lies far down, among the s bands, which pull its lower mark down to −12.2 eV, and can pull its centre too, which comes out at −5.57 eV, so neither is given as a value."]}, "run_times": {"this_property": ["Our DFT code, r²SCAN+rVV10 single point with density of states (16 atoms, 48 k-points, 504-point k-mesh for the density of states, spin-polarised): 5.6 min on 16 vCPUs (Intel Xeon)."]}}